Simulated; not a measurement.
{"formula": "V3Co5", "space_group": "Cmmm", "property": "Bader charges", "method": {"name": "r²SCAN, with Bader's analysis of the density", "program": "our DFT code", "known_error": "In our tests on over 100 crystals, our DFT code's and VASP's mean charges of an element differed by 0.01 e in the median, and by about 0.3 e at most, in perchlorates, where our DFT code's match a calculation with all the electrons."}, "notes": ["Sites are numbered by element in the order of the structure's list, and are given only where an element's atoms differ by 0.05 e or more.", "A Bader charge is not an oxidation state: in a salt it's usually smaller, and in an alloy it also counts how the atoms share the space.", "Our own script averages the atoms' charges, and gives any maximum of the density on a bond between two like atoms of a non-metal or metalloid to those atoms.", "Electrons between the atoms, as in an electride, count as an atom's unless the density has a maximum there.", "The remaining notes are on the crystal's structure and ground state.", "r²SCAN puts the magnetic metals Cr, Fe and Co too low in energy beside many of their compounds, so one that has been made can seem unstable, most of all where that element is among its competing phases.", "r²SCAN can give a metal moments that are too large, or that the real one lacks, and can choose the wrong order."], "caution": "The crystal's structure or ground state is in some doubt; see the notes after the results.", "structure": {"cell": {"a": 5.773, "b": 8.066, "c": 4.031}, "sites": [["V", "2a", 0, 0, 0], ["V", "4j", 0, 0.2563, 0.5], ["Co", "2b", 0.5, 0, 0], ["Co", "4e", 0.25, 0.25, 0], ["Co", "4h", 0.2459, 0, 0.5]], "relaxed_in": "r²SCAN", "starting_structure": "a guess, made by putting other elements into another crystal's structure, and relaxing or resizing it with learned potentials"}, "values": {"mean_charges_e": {"V": 0.95, "Co": -0.57}, "charges_of_unlike_sites_e": {"Co1": -0.14, "Co2": -0.68, "Co3": -0.69}, "mean_basin_volumes_Å3": {"V": 9.8, "Co": 12.9}}, "ground_state": {"method": "r²SCAN", "program": "our DFT code", "energy_above_hull_meV_per_atom": 68, "magnetic_order": "ferromagnetic", "kind_of_order_is_decided_in_this_method": false}, "notes_on_the_results": {"notes": ["The remaining notes are on the crystal's structure and ground state.", "The crystal's relaxation began in space group Amm2 with 8 atoms in the primitive cell, and ended within 0.03 Å of the higher symmetry of space group Cmmm.", "Learned potentials relaxed some other structures of this formula and put them higher, and DFT didn't calculate them, so one may still be lower.", "The magnetic order is undecided, since the lowest states are too close to rank with confidence."]}, "run_times": {"this_property": ["Our DFT code, r²SCAN single point with Bader charges (8 atoms, 1,000 k-points, spin-polarised): 67 s on 16 vCPUs (AMD EPYC)."]}}